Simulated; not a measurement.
{"formula": "SrCo4B4", "space_group": "P4_2/n", "property": "magnetic ground state among collinear orders", "method": {"name": "r²SCAN", "program": "dft", "known_error": "On metals of V to Ni other than oxides and halides in our tests, it told rightly whether a magnet has a net moment or is an antiferromagnet in 82 of 96, made strong magnets' net moments 14% too large on average, and gave moments to 13 of 22 that have no magnetic order. Its competing phases and elements may have used any of our builds. Put on one zero, their energies agreed within 0.13 meV per atom in nine of ten, but about one magnetic run in fifty ended in another state."}, "notes": ["The moments are spins alone, and a site's is that within a sphere whose radius is about 0.4 of its atom's shortest bond.", "The polarisation is averaged over about 0.1 eV.", "Moments that are too large can reverse the polarisation's sign, as they do in iron.", "r²SCAN puts the magnetic metals Cr, Fe and Co too low in energy beside many of their compounds, so one that has been made can seem unstable, most of all where that element is among its competing phases.", "In our tests r²SCAN made most magnetic metals' net moments too large, a few by over half. A weak moment can be several times too large, and even a large one may not be real."], "caution": "Some of these results are doubtful; see the notes after them.", "values": {"magnetic_order": "ferromagnetic", "kind_of_order_is_decided_in_this_method": true, "net_moment_μB_per_formula_unit": 2.0, "magnetisation_T": 0.25, "site_moments_μB": {"Co": 0.57}, "spin_polarisation_at_fermi_level_percent": 85, "list_of_orders": [{"order": "parallel spins", "energy_meV_per_magnetic_atom": 0}, {"order": "spins opposed in none of the Co–Co pairs at 2.58 Å and all at 2.76 Å", "energy_meV_per_magnetic_atom": 8.3}, {"order": "spins opposed in half of the Co–Co pairs at 2.58 Å and none at 2.76 Å (0.4 μB on Co)", "energy_meV_per_magnetic_atom": 11.8}, {"order": "no moments", "energy_meV_per_magnetic_atom": 14.8}]}, "structure": {"origin_choice": 2, "cell": {"a": 7.091, "c": 3.754}, "sites": [["Sr", "2a", 0.25, 0.25, 0.25], ["Co", "8g", 0.1156, 0.6366, 0.1442], ["B", "8g", 0.0507, 0.9144, 0.1461]], "relaxed_in": "r²SCAN", "starting_structure": "a calculated one from the Alexandria database"}, "ground_state": {"method": "r²SCAN", "program": "dft", "energy_above_hull_meV_per_atom": 38}, "notes_on_the_results": {"notes": ["By their coarse meshes of k-points, the list's energies can be several meV off.", "This is the lowest state found from 13 collinear starts. The list's distances and energies, per Co, are from rougher runs with fewer k-points, on the structure relaxed from parallel spins. With the two compared states relaxed and with the full k-points, the best other state lies 4.1 meV per Co higher."]}}